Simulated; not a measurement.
{"formula": "TiAu3", "space_group": "Pmmn", "property": "magnetic ground state among collinear orders", "method": {"name": "r²SCAN", "program": "dft", "known_error": "On metals with no moment on V to Ni or in an f shell in our tests, it told rightly whether a magnet has a net moment or is an antiferromagnet in 4 of 7, gave moments to 7 of 18 that have no magnetic order, and made weak magnets' moments several times too large. Its competing phases and elements may have used any of our builds. Put on one zero, their energies agreed within 0.13 meV per atom in nine of ten, but about one magnetic run in fifty ended in another state."}, "notes": ["The moments are spins alone, and a site's is that within a sphere whose radius is about 0.4 of its atom's shortest bond.", "The values with spin–orbit coupling rest on a further run, with no atom moved and the spins started along c. All the others leave it out.", "r²SCAN can give a metal moments that are too large, or that the real one lacks, and can choose the wrong order."], "caution": "Some of these results are doubtful; see the notes after them.", "values": {"magnetic_order": "antiferromagnetic", "kind_of_order_is_decided_in_this_method": true, "net_moment_μB_per_formula_unit": 0.0, "site_moments_μB": {"Ti": [0.56, -0.56]}, "with_spin_orbit": {"sizes_of_spin_moments_μB": {"Ti": 0.52}}, "without_it_on_the_same_k_points": {"sizes_of_spin_moments_μB": {"Ti": 0.55}}, "list_of_orders": [{"order": "the ground state's order (spins opposed in all of the Ti–Ti pairs at 4.08 Å and none at 4.87 Å)", "energy_meV_per_magnetic_atom": -18.9}, {"order": "spins opposed in all of the Ti–Ti pairs at 4.08 Å and all at 4.87 Å", "energy_meV_per_magnetic_atom": -14.8}, {"order": "spins opposed in half of the Ti–Ti pairs at 4.08 Å and all at 4.87 Å", "energy_meV_per_magnetic_atom": -6.7}, {"order": "parallel spins (0.4 μB on Ti)", "energy_meV_per_magnetic_atom": 0}]}, "structure": {"origin_choice": 2, "cell": {"a": 4.742, "b": 5.856, "c": 4.881}, "sites": [["Ti", "2a", 0.25, 0.25, 0.1588], ["Au", "2b", 0.25, 0.75, 0.1508], ["Au", "4e", 0.25, 0.0016, 0.6634]], "relaxed_in": "r²SCAN", "starting_structure": "a calculated one from the Alexandria database"}, "ground_state": {"method": "r²SCAN", "program": "dft", "energy_above_hull_meV_per_atom": 17}, "notes_on_the_results": {"notes": ["By their coarse meshes of k-points, the list's energies can be several meV off.", "Learned potentials relaxed some other structures of this formula and put them higher, and DFT didn't calculate them, so one may still be lower.", "Spins are opposed in all of the Ti–Ti pairs at 4.07 Å and in none at 4.74 Å. The spins form alternating (010) layers, 2.9 Å apart.", "This is the lowest state found from 11 collinear starts. The list's distances and energies, per Ti, are from rougher runs with fewer k-points, on the structure relaxed from parallel spins. With the two compared states relaxed and with the full k-points, this state lies 24 meV per Ti below parallel spins. The list leaves out further states, from +0.9 up."]}}